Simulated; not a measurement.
{"fragment": "N", "formula": "N", "covered_by": "cymene*, 1 in the cell, or 0.6 a nm²", "abbreviations": {"cymene": "p-cymene, C10H14"}, "face": "Ru(0001)", "about": "Part of a network of reactions for the thermal atomic layer deposition of Ru on itself. The slab was cut from the crystal at rev-vdW-DF2's lattice (a = 2.711, c = 4.276 Å), and is 6.4 Å thick, with its lowest 50% of atoms held. In rev-vdW-DF2's tests of this slab with Cl, CO and an adatom, a finer k-mesh than the energies' moved an energy of adsorption by up to 0.01 eV (0.5%), a wider cell (where the site was the same) by 0.01 eV (0.6%), and more held layers by 0.07 eV (3.3%), where the percentages are of those energies' mean size.", "method": "Plane-wave PAW DFT in our DFT code. rev-vdW-DF2 made the structures and vibrations, from starts that learned potentials proposed, and r²SCAN+rVV10, optB88-vdW and RPBE are single points on those structures. optB88-vdW is close kin to rev-vdW-DF2, so their agreement shows little. RPBE has no dispersion, so it binds large fragments too weakly, to the slab and to each other. A star marks what is adsorbed. Energies are electronic, with no zero-point energy unless they say so. PET-MAD ran with D3 dispersion. The slab is Ru100, with its lowest 50 atoms held, in a cell of 1.59 nm² by 25 Å, with a dipole correction. Its k-mesh is 2×2 shifted for structures and 3×3 shifted for energies, which are extrapolated from a Gaussian smearing of 0.2 eV. Each energy had a search for lower electronic states. rev-vdW-DF2's also tested for a magnet, and the other methods have spin only where it found one. In a bond or a structure the slab's atoms are marked (s) and the layer's (l), and z is from the slab's highest atom under the layer alone. Atoms count as bonded within 1.22 times the sum of their covalent radii plus 0.1 Å, and hollows of different stacking aren't told apart. Wavenumbers are with the slab held still, so by the reduced mass the stretch of a bond to one of its atoms is too low, by up to about half where that atom is much the lighter. The layer is held still too, so the stretch of a heavy atom's bond to one of its light atoms can be several times too low. The layer's copies are spectators, and whatever the equation names is added to them. Every structure has that same count, which stay whole on the slab but are arranged anew, and its energy is taken against the layer alone, as its own search arranged it, which needn't be the lowest way. What is added can squeeze the spectators into the rest of a small cell, which can cost more than on a wide face at this coverage. Only a metal atom that is added, bare or in a complex, may bond to spectators, and not if one of its ligands is their like. Any other bond to one counts as another species, and so as another step. Whether such a layer would form, or last at a process's temperature, isn't tested here.", "the_layer_alone_in_rev-vdW-DF2": {"copies_by_their_bonds": {"C to 1 Ru (×5); H to 1 Ru": 1}}, "known_errors": ["Against 9 binding energies of H, O and small molecules on Ru, Rh and Ir, derived from measurements, the mean absolute error was 0.33 eV (29% of the mean size) in rev-vdW-DF2, 0.49 (43%) in r²SCAN+rVV10, 0.33 (29%) in optB88-vdW and 0.29 (25%) in RPBE. In rev-vdW-DF2, all of them were too strong. RPBE's error is mostly that of NH₃ and two alkanes, which it binds too weakly or not at all. In rev-vdW-DF2, 7 differences between them of over 0.2 eV (0.61 on average) were 25% off, and 100% had the right sign. So rev-vdW-DF2 missed our pass mark (0.2 eV and 25%, with differences under 50% off and 85% right in sign). Trends between faces are barely tested. No measured case had a halogen, a precursor or a large ligand, or was on Mo or a compound.", "That check is of clean faces. Among spectators only two values were checked, water's binding among O on Ru and CO's barrier to burning among O on Rh (with 0.44 of a layer, against the measured 0.5), and the mean absolute error was 0.18 eV (20% of the mean size) in rev-vdW-DF2, 0.33 (37%) in r²SCAN+rVV10, 0.18 (21%) in optB88-vdW and 0.27 (30%) in RPBE. These are too few for a pass.", "A lower arrangement may exist. A fragment that is no step's reactant has seldom had such a start.", "Of 161 random states and tops on covered faces, a search twice as long from another seed found one lower by over 0.1 eV for 29 (18%), by 1.12 eV at most, and only a higher one for 25. It found one for 1 of the 2 that had none.", "In 14 random cases with no spin in the narrower cells, VASP's r²SCAN+rVV10 gave the saddles' heights over their two ends within 0.008 eV of this program's on average (1.0% of their mean size), and 0.04 eV at worst."], "search": "The learned potential PET-MAD relaxed 73 starts, and then 32 changes to the lowest. Some were set aside, as a spectator broke up (6 starts). Another learned potential relaxed the lowest again. DFT relaxed 4 of the proposed structures.", "reaction": "NH3(g) → N* + 1.5 H2(g)", "its_energy_eV": {"covered": {"rev-vdW-DF2": -0.42, "r²SCAN+rVV10": -0.42, "optB88-vdW": -0.43, "RPBE": 0.0, "range": "0.43 eV, 135% of their mean size (0.01 eV without RPBE)", "signs": "too near zero to tell"}, "clean": {"rev-vdW-DF2": -0.37, "r²SCAN+rVV10": -0.38, "optB88-vdW": -0.38, "RPBE": 0.05}}, "rise_from_the_clean_face_eV": {"rev-vdW-DF2": -0.05, "r²SCAN+rVV10": -0.04, "optB88-vdW": -0.06, "RPBE": -0.05, "range": "0.02 eV, of values near zero (0.02 eV without RPBE)", "signs": "agree"}, "in_rev-vdW-DF2": {"bonded": "N to 3 Ru", "bonded_on_the_clean_face": "N to 3 Ru", "bonds_to_the_slab_Å": {"N1–Ru(s)": [1.91, 1.92, 1.92]}, "bader_charge_e": -0.89, "work_function_eV": {"the_layer_alone": 4.25, "with_it": 4.28}, "wavenumbers_cm-1": "477 479 541", "to_the_nearest_spectators_Å": ["N1–H(l) 3.81"], "structure_Å": "N1 0.00 0.00 0.99; Ru(s) -1.43 -0.83 0.01; Ru(s) 1.41 -0.83 0.00; Ru(s) 0.00 1.65 0.01; H(l) 3.68 -0.55 1.81"}, "notes": ["Some of the clean face's values are from a cell of another width."], "run_times": ["a search for a fragment's layers with the learned potential PET-MAD (244 atoms): 3,726 s on 16 vCPUs (AMD EPYC).", "anneals by molecular dynamics, and relaxations with a learned potential, and not DFT (124 atoms): 136 s on one shared H100.", "relaxations with a learned potential, and not DFT, 2 runs (124 to 125 atoms): 2 s each on one shared H100.", "rev-vdW-DF2 relaxation of a slab in our DFT code, 9 runs (124 to 125 atoms): 252 to 599 s each on 16 vCPUs (AMD EPYC, Intel Xeon).", "a run of our DFT code that needed more memory, 2 runs (124 to 125 atoms): 637 to 1,302 s each on 16 vCPUs (AMD EPYC, Intel Xeon).", "rev-vdW-DF2 single point on a slab in our DFT code, with a search for lower electronic states, 2 runs (124 to 125 atoms): 344 to 347 s each on 32 vCPUs (AMD EPYC).", "a search for a fragment's poses with the learned potential PET-MAD (101 atoms): 87 s on 16 vCPUs (Intel Xeon).", "a search for a fragment's poses among spectators with the learned potential PET-MAD (125 atoms): 511 s on 16 vCPUs (Intel Xeon).", "r²SCAN+rVV10 single point on a slab in our DFT code, with a search for lower electronic states, 2 runs (124 to 125 atoms): 345 to 607 s each on 16 vCPUs (AMD EPYC, Intel Xeon).", "optB88-vdW single point on a slab in our DFT code, with a search for lower electronic states, 2 runs (124 to 125 atoms): 95 to 186 s each on 16 vCPUs (AMD EPYC).", "RPBE single point on a slab in our DFT code, with a search for lower electronic states, 2 runs (124 to 125 atoms): 77 to 122 s each on 16 vCPUs (AMD EPYC).", "rev-vdW-DF2 single point on a slab in our DFT code, with a search for lower electronic states (124 atoms): 85 s on 16 vCPUs (AMD EPYC).", "rev-vdW-DF2 force constants of an adsorbate by finite differences in our DFT code (125 atoms): 262 s on 16 vCPUs (AMD EPYC)."]}